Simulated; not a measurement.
{"title": "SiBr₂ leaving (*Si)SiBr₃, on Si(111), with one H on each top Si atom (after 2 HBr)", "sort": "elimination of a divalent product", "process": "chemical etching, by neutral molecules or atoms in a vacuum, with no ions, light or solvent", "equation": "(*Si)SiBr₃ → *SiBr + SiBr₂(g)", "notation": "A star marks an atom that is bound to the rest of the solid, a dot a dangling bond, and (g) one molecule or atom in the gas.", "surface": "Si(111), with one H on each top Si atom. On the reacting Si atom, Br took the place of H. The surface had already been through (*Si)₃SiBr + HBr(g) → (*Si)₂SiBr₂ + *SiH. Then came (*Si)₂SiBr₂ + HBr(g) → (*Si)SiBr₃ + *SiH. Each earlier step gave the lowest such product that a search found, whatever its barrier.", "series": [{"series": "A surface atom hands back one end group and leaves with two (the atom's end groups: Br₃; the atom's bonds to the solid: 1; the earlier steps: 2 × HBr; the group that moves: Br)", "what_changes": "the surface and its site", "here": "Si(111), with one H on each top Si atom; site 1; (*Si)SiBr₃"}, {"series": "A surface atom hands back one end group and leaves with two (the surface: Si(111), with one H on each top Si atom; the site: 1; the atom's end groups: X₃; the atom's bonds to the solid: 1; the earlier steps: 2 × HX; the group that moves: X)", "what_changes": "the halogen X", "here": "Br"}], "method": {"slab": "The slab was cut from the bulk crystal, with 3 bilayers and an H-capped back. The lowest bilayer and its H are held. For this record DFT relaxed all but the 27 held atoms of the slab's 76 (Si₅₄H₁₉Br₃), in a periodic cell of 11.53 by 11.53 Å at 120° (1.15 nm²) that is 25 Å high. The cell's sides and the held atoms' places were set beforehand, with our DFT code, another plane-wave PAW code.", "dft": "Plane-wave PAW DFT in VASP 6.6.1, with a cutoff of 500 eV, a 2×2 mesh of k-points shifted from Γ by 0.5 and 0.5 of a step, Gaussian smearing of 0.01 eV and a dipole correction. Each gas is one molecule in a box, at the same cutoff. The PAW datasets are VASP's Br_GW, H_GW and Si, whose projectors are applied in real space on slabs. Structures were converged on r²SCAN+rVV10's own forces, to 0.03 eV/Å unless a doubt says otherwise, by our optimiser, in which a learned potential only chooses the next point. Each energy is then a single point from a fresh start, with its total moment held at a whole number. Where a closed shell on a slab had orbitals that polarise easily, or a narrow gap, a start with opposed moments was tried too, and a triplet if that won, if the gap was narrow or, in r²SCAN+rVV10, if one atom had filled and empty levels close together. A molecule with a small gap was tried at other total moments. Other methods began from r²SCAN+rVV10's moments, and on a slab kept an open shell's total. The lowest state is given, and that search can miss a lower one. The values in HSE06-D3(BJ), rev-vdW-DF2 and RPBE are such single points on r²SCAN+rVV10's structures, and not those methods' own minima or saddles. RPBE has no dispersion term, so can put a state that dispersion binds, as it does a large adsorbed molecule, far too high. Short launches in RPBE start each run, seed its spins, and print the charges of r²SCAN+rVV10's orbitals, which they then hold still. Their energies and forces, of which VASP can warn, aren't used. HSE06's exact exchange is on VASP's coarser grid (PRECFOCK = Fast), which by an estimate puts about 1% of such cases off by 0.02 to 0.05 eV, or over 10% of a small value.", "search": "Paths were searched with the potential PET-MAD (PET-MAD-S 1.6, learned from r²SCAN without spin), with D3(BJ) added. From 3 choices of reacting atoms it relaxed 112 poses with the bonds half made, tried to climb from 20 of them to saddles, and drove the bonds from 10 other starts, and found 4 paths, repeats included. 3 of the lowest paths were then tried in DFT. The record gives the lowest, preferring those without side reactions. Each saddle has a negative curvature in DFT, and was followed down on both sides. A lower path, or another reaction altogether, may exist. Beside those counts, a second search from 32 new starts, with another learned potential, offered DFT two further paths. The lowest product was also sought by a second search, from new starts.", "clusters": "A value “on a cluster” is the slab's in HSE06-D3(BJ), plus the named method's less HSE06-D3(BJ)'s on H19Br3Si13, which is cut from each structure around the reacting atoms, with H on its 15 cut bonds. A gas is its own cluster. Those runs are PySCF's, all-electron and scalar-relativistic (X2C), with density fitting and no counterpoise correction. The functionals are in x2c-TZVPPall with added diffuse functions, and the VV10 and rVV10 terms are evaluated on densities that were converged without them. Whatever the cluster leaves out, such as most of a molecule's binding by dispersion, stays the hybrid's. As a test of the cut, the change from r²SCAN+rVV10 to HSE06-D3(BJ) in the reaction energy differs by 0.15 eV between cluster and slab, or 9% of that value. In six steps of deposition, ωB97M-V's values on a cluster lay a mean 0.07 eV (6%) from its values on the whole slab in our DFT code, mostly binding more, and 0.19 eV (25%) for one adsorption.", "zero_point_terms": "They are harmonic, from the vibrations of 10 atoms at and around the reacting bonds, with all the others held. DFT's are from central differences of 0.03 Å, which soften the turning of an X–H, so that a free H₂'s or HF's reads up to about 200i cm⁻¹. "}, "known_errors": ["Against seven measured activation energies of eliminations from silanes, halodisilanes and germanes in the gas, r²SCAN+rVV10 with zero-point terms was off by 0.18 eV on average (8%), and missed our mark on the changes between like reactions (0.28 eV off, or about 100% of their mean size). On those molecules ωB97M-V (7%) and CCSD(T) (5%) met our marks. Taking SiF₂, SiCl₂, GeCl₂ or GeBr₂ out of a whole dimer on a perfect (100) terrace needed about twice the energy that their measured desorption temperatures imply (2.1 eV or 93% more, for an assumed prefactor of 10¹⁴ per second), which missed our mark, so a real face probably loses them by another route. These checks, and any counts of repeated searches, are from calculations in our DFT code, another code. The quickest 26 of 28 steps that were searched afresh in both codes had the same sort of outcome, though in one a search found only a part of the path. Their r²SCAN+rVV10 barriers and other energies differed by a mean 0.018 eV (under 2%), and by at most 0.05 eV but for two reaction energies (0.13 and 0.28 eV), whose searches probably found different products. The other 2 weren't compared.", "In a random 44 steps with a whole barrier, a harder search from another seed moved that by a mean 0.04 eV (3%), and lowered no highest saddle by over 0.05 eV, but in two it found only a barrier 0.3 or 0.5 eV (5 or 48%) higher. Of eight with a partial or stray path, it lowered one by 1.05 eV (75% of those barriers' mean). Of 11 with no barrier, it gave a saddle in one. ", "Energies are electronic ones, extrapolated to no smearing, with no zero-point, thermal or entropy terms and no spin–orbit coupling. They hold for this slab and coverage, and the slab's size wasn't varied for this case.", "A surface that earlier steps prepared may not be in its lowest form. ", "The earlier steps leave the group in a pit, where its neighbours' new atoms can press on it, and its leaving relieves that strain. "], "doubts": ["Some of these results are doubtful; see the notes after them."], "reacting_bonds": {"mechanism_searched": "The reacting Si atom hands Br to the Si atom below it, and leaves.", "site_and_mechanism": "directly", "bonds_to_form": ["Si45–Br75"], "bonds_to_break": ["Si46–Br75", "Si46–Si45"]}, "outcome": "One saddle was found on the path. After that the new bonds are made, but what leaves had to be dragged off, and fell back when it was let go, so the path's end is no minimum. The step's largest rise is from the surface before the step to the products apart. ", "values": [{"quantity": "barrier, for a later part of the step", "definition": "The energy of the saddle less that of the surface before the step. The path itself starts 0.35 eV above the latter, and no barrier between those two was calculated.", "eV": null}, {"quantity": "largest rise", "definition": "Each method's own largest rise from one state to a later one, between the reactants and the products, among the states that it calculated. In r²SCAN+rVV10 it's from the surface before the step to the products apart.", "eV": null}, {"quantity": "reaction energy", "definition": "The energy of the products apart less that of the surface before the step. It's negative where the step releases energy. The surface after is the lowest of 2 relaxed forms.", "eV": {"r²SCAN+rVV10": 1.6, "HSE06-D3(BJ)": 1.81, "rev-vdW-DF2": 1.39, "RPBE": 0.51, "ωB97M-V on a cluster": 1.5}, "agreement": "The slab's 3 methods with dispersion agree on the sign, and span 0.42 eV, or 26% of r²SCAN+rVV10's value. RPBE, without dispersion, has the same sign as r²SCAN+rVV10.", "zero_point_term_to_add_eV": {"r²SCAN+rVV10": -0.05}}], "notes": ["Where two minima follow each other on the path, the saddle between them wasn't located. They can differ in conformation or in bonding.", "A separate search over sites and conformers found no product of this equation alone that lies more than 0.05 eV below this path's.", "No rate is given, since the barrier or the vibrations that were calculated don't support one."], "states": {"about": "All of these are r²SCAN+rVV10's, unless a key names another method. An atom's number is its place in the cell, and a bonded neighbour is any atom within about 1.3 times the sum of the covalent radii, which at a saddle can be a mere contact. Energies count from the surface before the step, with any arriving gas far away. An imaginary wavenumber is from DFT's curvature along a direction that the optimiser's model gave, so its size is roughly a lower limit. Stiff vibrations are the harmonic ones above 1300 cm⁻¹, of the atoms around the reacting bonds alone. A slab's gap and edges are those of the whole thin slab at its k-points, surface states and underside included, so they aren't the material's own. Those points omit Γ, so they can overstate even the slab's gap, and serve only to compare states. Where a molecule has no bound empty level, its LUMO is a state of its box. The dipole is the whole cell's, and is positive where its positive end is on top. Bader's charges are left out where their basins were doubtful, and on a slab with covalent bonds between like atoms, where their signs can mislead. Hirshfeld's are on another scale, and are usually several times smaller. ", "in_order": [{"state": "the surface before the step", "is": "a minimum", "energy_eV": 0.0, "lengths_Å": {"Si45–Br75": 4.05, "Si46–Br75": 2.22, "Si46–Si45": 2.44}, "stiff_vibrations_per_cm": [2189, 2190], "bonded_neighbours_Å": {"Si45": "Si54 2.35, Si48 2.35, Si46 2.44, Si30 2.52", "Si46": "Br75 2.22, Br72 2.22, Br73 2.25, Si45 2.44", "Br75": "Si46 2.22"}, "hirshfeld_charges_e": {"Si45": 0.04, "Si46": 0.22, "Br75": -0.03}, "gap_eV": {"r²SCAN+rVV10": 1.48, "HSE06-D3(BJ)": 1.91}, "band_edges_from_the_vacuum_eV": {"r²SCAN+rVV10": {"highest_filled": -5.42, "lowest_empty": -3.93}, "HSE06-D3(BJ)": {"highest_filled": -5.66, "lowest_empty": -3.75}}, "dipole_e_Å": -0.21}, {"state": "the path's start", "is": "a minimum", "energy_eV": 0.35, "lengths_Å": {"Si45–Br75": 4.09, "Si46–Br75": 2.23, "Si46–Si45": 3.95}, "other_bonds_since_the_reactants": "Si41–Si45 and Si46–Si54 formed, and Si41–Si54 parted"}, {"state": "the saddle", "is": "a saddle", "energy_eV": 1.39, "lengths_Å": {"Si45–Br75": 2.8, "Si46–Br75": 2.4, "Si46–Si45": 3.57}, "angles_deg": {"Si46–Br75–Si45": 86, "Si46–Si45–Br75": 42}, "stiff_vibrations_per_cm": [2125, 2180], "bonded_neighbours_Å": {"Si45": "Si54 2.32, Si48 2.33, Si30 2.43, Br75 2.80", "Si46": "Br73 2.26, Br72 2.28, Br75 2.40, Si54 2.78", "Br75": "Si46 2.40, Si45 2.80"}, "hirshfeld_charges_e": {"Si45": 0.12, "Si46": 0.17, "Br75": 0.02}, "gap_eV": {"r²SCAN+rVV10": 1.23, "HSE06-D3(BJ)": 1.66}, "dipole_e_Å": -0.49, "other_bonds_since_the_reactants": "Si46–Si54 formed"}, {"state": "intermediate 1", "is": "a minimum", "energy_eV": 1.19, "lengths_Å": {"Si45–Br75": 2.38, "Si46–Br75": 2.86, "Si46–Si45": 4.43}}, {"state": "the path's end", "is": "no minimum, but the point to which the atoms were dragged", "energy_eV": 1.41, "lengths_Å": {"Si45–Br75": 2.34, "Si46–Br75": 3.87, "Si46–Si45": 5.73}}, {"state": "the surface after the step", "is": "a minimum", "lengths_Å": {"Si45–Br75": 2.32}, "stiff_vibrations_per_cm": [2166, 2168], "bonded_neighbours_Å": {"Si45": "Br75 2.32, Si48 2.32, Si54 2.32, Si30 2.48", "Br75": "Si45 2.32"}, "hirshfeld_charges_e": {"Si45": 0.1, "Br75": -0.04}, "gap_eV": {"r²SCAN+rVV10": 1.53, "HSE06-D3(BJ)": 1.95}, "band_edges_from_the_vacuum_eV": {"r²SCAN+rVV10": {"highest_filled": -5.27, "lowest_empty": -3.74}, "HSE06-D3(BJ)": {"highest_filled": -5.5, "lowest_empty": -3.56}}, "dipole_e_Å": -0.1}, {"state": "the leaving gas", "is": "a molecule of SiBr₂", "bonded_neighbours_Å": {"Si46": "Br72 2.25, Br73 2.25"}, "hirshfeld_charges_e": {"Si46": 0.23}, "homo_lumo_gap_eV": {"r²SCAN+rVV10": 2.97, "HSE06-D3(BJ)": 3.72}}]}, "structures": {"about": "Positions in Å of the reacting groups and the atoms that hold them, with the vacuum along +z. The minima and saddles are r²SCAN+rVV10's. The slab is periodic in its plane, so two bonded atoms may be printed a cell apart.", "the path's start": "Si30 3.76 2.16 11.49; Si41 2.30 -0.81 13.57; Si45 3.47 1.35 13.73; Si46 2.56 3.15 17.13; Si48 5.67 0.95 14.54; Si54 1.79 1.90 15.23; Br72 1.57 4.93 18.00; Br73 2.63 1.61 18.73; Br75 4.67 3.79 16.78", "the saddle": "Si30 3.84 2.24 11.52; Si41 2.03 -0.92 13.68; Si45 3.87 1.90 13.93; Si46 2.24 3.10 16.86; Si48 5.86 0.88 14.56; Si54 1.82 1.28 14.81; Br72 1.91 5.12 17.86; Br73 2.53 1.71 18.62; Br75 4.51 3.46 16.16", "the surface after the step": "Si30 3.85 2.31 11.59; Si41 1.91 -1.22 13.72; Si45 3.85 1.98 14.04; Si48 5.85 0.93 14.57; Si54 1.84 0.94 14.57; Br75 3.86 3.31 15.95"}, "notes_on_the_results": {"doubts": ["At the path's start Si45–Si46 parted already. No saddle was located for that, and one may lie higher.", "By the path's start, Si41–Si54 parted too. The equation doesn't show that, and the energies include it."]}, "run_times": ["search for the lowest product with the learned potential PET-MAD and D3(BJ), 3 runs (74 to 76 atoms): 86 to 159 s each on 16 vCPUs (AMD EPYC, Intel Xeon).", "relaxations with the learned potential PET-MAD and D3(BJ) (76 atoms): 222 s on 8 vCPUs (AMD EPYC).", "search for the step's paths with the learned potential PET-MAD and D3(BJ) (76 atoms): 2,691 s on 16 vCPUs (AMD EPYC).", "starts for a second search with the learned potential PET-MAD and D3(BJ) (76 atoms): 268 s on 8 vCPUs (AMD EPYC).", "searches for saddles and their ends with a learned potential, and not DFT (76 atoms): 73 s on one shared H100.", "single points on a second search's paths with the learned potential PET-MAD and D3(BJ) (76 atoms): 31 s on 4 vCPUs (Intel Xeon).", "first guesses at the step's saddles with the learned potential PET-MAD and D3(BJ) (76 atoms): 202 s on 16 vCPUs (AMD EPYC).", "relaxations with a learned potential, and not DFT (73 atoms): 9 s on one shared H100.", "checks of the proposed structures with the learned potential PET-MAD and D3(BJ) (76 atoms): 24 s on 8 vCPUs (AMD EPYC).", "single points of a molecule or a capped cluster in HSE06-D3(BJ), ωB97M-V, r²SCAN+rVV10, in a triple-zeta basis, in PySCF, 2 runs (35 atoms): 480 to 579 s each on 32 vCPUs (AMD EPYC, Intel Xeon).", "single points of a molecule or a capped cluster in HSE06-D3(BJ), ωB97M-V, r²SCAN+rVV10, in a triple-zeta basis, in PySCF (32 atoms): 450 s on 16 vCPUs (AMD EPYC).", "single points of a molecule or a capped cluster in HSE06-D3(BJ), ωB97M-V, r²SCAN+rVV10, in a triple-zeta basis, in PySCF (3 atoms): 22 s on 8 vCPUs (Intel Xeon)."]}